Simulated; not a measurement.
{"material": "amorphous B₂Hf₂O₇ on 4H-SiC", "family": "amorphous insulators on GaN and silicon carbide", "design": {"channel": "4H-SiC", "host": "Hf", "guest": "B", "share": 0.5, "nitrogen": 0}, "what": "one periodic stack of amorphous B₂Hf₂O₇ and 4H-SiC(0001), with two interfaces", "formula": "Hf18B18C120H24O75Si120", "method": "Quenched from the melt with the learned potential PET-MAD, and partly relaxed in r²SCAN with the channel's inner planes held. The barriers use this stack's line-up, HSE06 edges for the channel, and dielectric-dependent PBE0 edges for the vibrating glass. The channel is two mirrored halves, whose backs are capped with hydrogen and face each other across a gap.", "check_against_measurements": {"summary": "Barriers for holes were compared with 18 photoemission values from three groups, mostly of simple oxides on GaN. A change of insulator within one group's values was 0.63 eV off, against 1.03 eV for predicting no change, but among the metal oxides alone it was hardly better than predicting no change. Barriers for electrons failed the same check (1.6 eV off, no better than no change), and oxynitrides, the interface's own dipole and the other properties are unchecked.", "properties": {"barrier for holes": {"bar": "missed, with an error in a change of 0.63 eV, where 0.5 was allowed and predicting no change gives 1.03", "least_change_taken_as_resolved": "0.65 eV"}}, "failed": {"barrier for electrons": "an error in a change of 1.63 eV, against a bar of 0.50 and 1.60 for predicting no change"}}, "known_limit": "Against 12 measured cases on GaN and SiC, ten of this method's conduction edges were within about 0.8 eV, as often high as low. MgO's was about 3 eV too low, and that of an oxide of Al and Ti 1.5 eV too high. So a change in the barrier for electrons between insulators was no better than predicting none.", "caveats": ["By our own rule, a cell is partly crystallised if its cations' strongest Bragg peak is over half a perfect crystal's. Glassy ones have 0.15 to 0.4 of it, and some lie between.", "The hybrid's gaps of these glasses can miss those of real films by about 2 eV either way. Silica's is 9.9 eV against a measured 8.9 (Afanas'ev and Stesmans, 2000), and MgO's barriers on GaN are 2.3 eV for holes and 0.1 for electrons, against a measured 1.2 and 2.8 (Supardan and colleagues, 2019)."], "against_photoemission": "This very pair wasn't compared. In the check's Al₂Hf₂O₇ on 4H-SiC, the insulator's conduction edge over the channel's valence edge is 0.24 eV below one group's measured value, and the barrier for holes is 1.01 eV above one group's measured value. In the check's HfO₂ on 4H-SiC, the insulator's conduction edge over the channel's valence edge is 0.23 eV above one group's measured value, and the barrier for holes is 0.57 eV above one group's measured value. This design may miss by another amount.", "quench_ps": 14.1, "partly_crystallised": false, "strongest_bragg_peak_of_the_cations": 0.252, "barriers_ev": {"electrons": 1.284, "holes": 2.9}, "r2scan_gap_at_one_k_point_ev": 1.851, "largest_force_left_ev_angstrom": 0.047, "structure_from_learned_potential": {"lattice_angstrom": [[9.228, 5.328, 0.0], [-9.228, 5.328, 0.0], [0.0, 0.0, 45.301]], "sites_fractional": [["Si", 0.9974, 0.4986, 0.6047], ["Si", 0.1643, 0.8317, 0.6046], ["Si", 0.0001, 0.0014, 0.6042], ["Si", 0.161, 0.3319, 0.6053], ["Si", 0.3266, 0.6658, 0.6067], ["Si", 0.3218, 0.1607, 0.6046], ["Si", 0.501, 0.4976, 0.607], ["Si", 0.66, 0.8364, 0.6077], ["Si", 0.4942, 0.003, 0.6045], ["Si", 0.6597, 0.3325, 0.6053], ["Si", 0.8342, 0.6706, 0.6053], ["Si", 0.8264, 0.1692, 0.6057], ["C", 0.1624, 0.6645, 0.5904], ["C", 0.3282, 0.9992, 0.5904], ["C", 0.1627, 0.1682, 0.59], ["C", 0.3329, 0.4997, 0.5933], ["C", 0.4952, 0.8341, 0.5923], ["C", 0.4932, 0.3293, 0.5916], ["C", 0.6643, 0.6697, 0.5929], ["C", 0.8293, 0.0007, 0.5931], ["C", 0.6625, 0.1684, 0.5909], ["C", 0.8287, 0.4992, 0.592], ["C", 0.9988, 0.8346, 0.5905], ["C", 0.9954, 0.332, 0.5908], ["Si", 0.166, 0.6661, 0.5494], ["Si", 0.3324, 0.9998, 0.5492], ["Si", 0.1662, 0.1672, 0.549], ["Si", 0.3335, 0.5, 0.5505], ["Si", 0.499, 0.8331, 0.5501], ["Si", 0.4985, 0.3324, 0.5497], ["Si", 0.666, 0.6677, 0.5503], ["Si", 0.8323, 0.9999, 0.5502], ["Si", 0.6662, 0.1674, 0.5494], ["Si", 0.8326, 0.4998, 0.5498], ["Si", 0.9999, 0.8334, 0.5493], ["Si", 0.9992, 0.333, 0.5494], ["C", 0.1667, 0.5, 0.5356], ["C", 0.3333, 0.8333, 0.5356], ["C", 0.1667, 1.0, 0.5356], ["C", 0.3333, 0.3333, 0.5356], ["C", 0.5, 0.6667, 0.5356], ["C", 0.5, 0.1667, 0.5356], ["C", 0.6667, 0.5, 0.5356], ["C", 0.8333, 0.8333, 0.5356], ["C", 0.6667, 1.0, 0.5356], ["C", 0.8333, 0.3333, 0.5356], ["C", 0.0, 0.6667, 0.5356], ["C", 0.0, 0.1667, 0.5356], ["Si", 0.1667, 0.5, 0.4938], ["Si", 0.3333, 0.8333, 0.4938], ["Si", 0.1667, 1.0, 0.4938], ["Si", 0.3333, 0.3333, 0.4938], ["Si", 0.5, 0.6667, 0.4938], ["Si", 0.5, 0.1667, 0.4938], ["Si", 0.6667, 0.5, 0.4938], ["Si", 0.8333, 0.8333, 0.4938], ["Si", 0.6667, 1.0, 0.4938], ["Si", 0.8333, 0.3333, 0.4938], ["Si", 0.0, 0.6667, 0.4938], ["Si", 0.0, 0.1667, 0.4938], ["C", 0.1667, 0.6667, 0.4798], ["C", 0.3333, 0.0, 0.4798], ["C", 0.1667, 0.1667, 0.4798], ["C", 0.3333, 0.5, 0.4798], ["C", 0.5, 0.8333, 0.4798], ["C", 0.5, 0.3333, 0.4798], ["C", 0.6667, 0.6667, 0.4798], ["C", 0.8333, 0.0, 0.4798], ["C", 0.6667, 0.1667, 0.4798], ["C", 0.8333, 0.5, 0.4798], ["C", 0.0, 0.8333, 0.4798], ["C", 0.0, 0.3333, 0.4798], ["Si", 0.1667, 0.6667, 0.4382], ["Si", 0.3333, 0.0, 0.4382], ["Si", 0.1667, 0.1667, 0.4382], ["Si", 0.3333, 0.5, 0.4382], ["Si", 0.5, 0.8333, 0.4382], ["Si", 0.5, 0.3333, 0.4382], ["Si", 0.6667, 0.6667, 0.4382], ["Si", 0.8333, 0.0, 0.4382], ["Si", 0.6667, 0.1667, 0.4382], ["Si", 0.8333, 0.5, 0.4382], ["Si", 0.0, 0.8333, 0.4382], ["Si", 0.0, 0.3333, 0.4382], ["C", 1.0, 0.5, 0.4244], ["C", 0.1667, 0.8333, 0.4244], ["C", 0.0, 0.0, 0.4244], ["C", 0.1667, 0.3333, 0.4244], ["C", 0.3333, 0.6667, 0.4244], ["C", 0.3333, 0.1667, 0.4244], ["C", 0.5, 0.5, 0.4244], ["C", 0.6667, 0.8333, 0.4244], ["C", 0.5, 1.0, 0.4244], ["C", 0.6667, 0.3333, 0.4244], ["C", 0.8333, 0.6667, 0.4244], ["C", 0.8333, 0.1667, 0.4244], ["Si", 1.0, 0.5, 0.3826], ["Si", 0.1667, 0.8333, 0.3826], ["Si", 0.0, 0.0, 0.3826], ["Si", 0.1667, 0.3333, 0.3826], ["Si", 0.3333, 0.6667, 0.3826], ["Si", 0.3333, 0.1667, 0.3826], ["Si", 0.5, 0.5, 0.3826], ["Si", 0.6667, 0.8333, 0.3826], ["Si", 0.5, 1.0, 0.3826], ["Si", 0.6667, 0.3333, 0.3826], ["Si", 0.8333, 0.6667, 0.3826], ["Si", 0.8333, 0.1667, 0.3826], ["C", 0.1667, 0.6667, 0.3687], ["C", 0.3333, 0.0, 0.3687], ["C", 0.1667, 0.1667, 0.3687], ["C", 0.3333, 0.5, 0.3687], ["C", 0.5, 0.8333, 0.3687], ["C", 0.5, 0.3333, 0.3687], ["C", 0.6667, 0.6667, 0.3687], ["C", 0.8333, 0.0, 0.3687], ["C", 0.6667, 0.1667, 0.3687], ["C", 0.8333, 0.5, 0.3687], ["C", 0.0, 0.8333, 0.3687], ["C", 0.0, 0.3333, 0.3687], ["H", 0.1667, 0.6667, 0.3451], ["H", 0.3333, 0.0, 0.3451], ["H", 0.1667, 0.1667, 0.3451], ["H", 0.3333, 0.5, 0.3451], ["H", 0.5, 0.8333, 0.3451], ["H", 0.5, 0.3333, 0.3451], ["H", 0.6667, 0.6667, 0.3451], ["H", 0.8333, 0.0, 0.3451], ["H", 0.6667, 0.1667, 0.3451], ["H", 0.8333, 0.5, 0.3451], ["H", 0.0, 0.8333, 0.3451], ["H", 0.0, 0.3333, 0.3451], ["Si", 0.9951, 0.4981, 0.999], ["Si", 0.166, 0.8332, 0.0069], ["Si", 0.0017, 0.0056, 0.9982], ["Si", 0.1659, 0.3339, 0.9989], ["Si", 0.3396, 0.6668, 0.9984], ["Si", 0.3355, 0.1707, 0.9992], ["Si", 0.4997, 0.4981, 0.9985], ["Si", 0.6654, 0.8372, 0.9995], ["Si", 0.5005, 0.9988, 0.0005], ["Si", 0.669, 0.3345, 0.0023], ["Si", 0.8271, 0.6633, 0.9978], ["Si", 0.8329, 0.1681, 0.9998], ["C", 0.168, 0.6656, 0.0119], ["C", 0.333, 0.0012, 0.0135], ["C", 0.1681, 0.1677, 0.0134], ["C", 0.3335, 0.4991, 0.0132], ["C", 0.4987, 0.8331, 0.0146], ["C", 0.5006, 0.3343, 0.0143], ["C", 0.6649, 0.668, 0.0128], ["C", 0.8344, 0.0015, 0.0134], ["C", 0.6664, 0.1656, 0.0147], ["C", 0.8345, 0.5037, 0.0145], ["C", 0.9976, 0.8334, 0.0118], ["C", 0.9993, 0.3347, 0.0136], ["Si", 0.1672, 0.6656, 0.0556], ["Si", 0.3338, 0.0009, 0.0561], ["Si", 0.1669, 0.1675, 0.055], ["Si", 0.3339, 0.4998, 0.0549], ["Si", 0.5002, 0.8329, 0.0556], ["Si", 0.4997, 0.3341, 0.0556], ["Si", 0.6659, 0.6664, 0.0548], ["Si", 0.8336, 0.0006, 0.0551], ["Si", 0.6672, 0.1662, 0.0558], ["Si", 0.8333, 0.5008, 0.0556], ["Si", 0.9986, 0.8334, 0.0555], ["Si", 0.9995, 0.3332, 0.0552], ["C", 0.1667, 0.5, 0.0694], ["C", 0.3333, 0.8333, 0.0694], ["C", 0.1667, 1.0, 0.0694], ["C", 0.3333, 0.3333, 0.0694], ["C", 0.5, 0.6667, 0.0694], ["C", 0.5, 0.1667, 0.0694], ["C", 0.6667, 0.5, 0.0694], ["C", 0.8333, 0.8333, 0.0694], ["C", 0.6667, 1.0, 0.0694], ["C", 0.8333, 0.3333, 0.0694], ["C", 0.0, 0.6667, 0.0694], ["C", 0.0, 0.1667, 0.0694], ["Si", 0.1667, 0.5, 0.1112], ["Si", 0.3333, 0.8333, 0.1112], ["Si", 0.1667, 1.0, 0.1112], ["Si", 0.3333, 0.3333, 0.1112], ["Si", 0.5, 0.6667, 0.1112], ["Si", 0.5, 0.1667, 0.1112], ["Si", 0.6667, 0.5, 0.1112], ["Si", 0.8333, 0.8333, 0.1112], ["Si", 0.6667, 1.0, 0.1112], ["Si", 0.8333, 0.3333, 0.1112], ["Si", 0.0, 0.6667, 0.1112], ["Si", 0.0, 0.1667, 0.1112], ["C", 0.1667, 0.6667, 0.1251], ["C", 0.3333, 0.0, 0.1251], ["C", 0.1667, 0.1667, 0.1251], ["C", 0.3333, 0.5, 0.1251], ["C", 0.5, 0.8333, 0.1251], ["C", 0.5, 0.3333, 0.1251], ["C", 0.6667, 0.6667, 0.1251], ["C", 0.8333, 0.0, 0.1251], ["C", 0.6667, 0.1667, 0.1251], ["C", 0.8333, 0.5, 0.1251], ["C", 0.0, 0.8333, 0.1251], ["C", 0.0, 0.3333, 0.1251], ["Si", 0.1667, 0.6667, 0.1668], ["Si", 0.3333, 0.0, 0.1668], ["Si", 0.1667, 0.1667, 0.1668], ["Si", 0.3333, 0.5, 0.1668], ["Si", 0.5, 0.8333, 0.1668], ["Si", 0.5, 0.3333, 0.1668], ["Si", 0.6667, 0.6667, 0.1668], ["Si", 0.8333, 0.0, 0.1668], ["Si", 0.6667, 0.1667, 0.1668], ["Si", 0.8333, 0.5, 0.1668], ["Si", 0.0, 0.8333, 0.1668], ["Si", 0.0, 0.3333, 0.1668], ["C", 1.0, 0.5, 0.1805], ["C", 0.1667, 0.8333, 0.1805], ["C", 0.0, 0.0, 0.1805], ["C", 0.1667, 0.3333, 0.1805], ["C", 0.3333, 0.6667, 0.1805], ["C", 0.3333, 0.1667, 0.1805], ["C", 0.5, 0.5, 0.1805], ["C", 0.6667, 0.8333, 0.1805], ["C", 0.5, 1.0, 0.1805], ["C", 0.6667, 0.3333, 0.1805], ["C", 0.8333, 0.6667, 0.1805], ["C", 0.8333, 0.1667, 0.1805], ["Si", 1.0, 0.5, 0.2223], ["Si", 0.1667, 0.8333, 0.2223], ["Si", 0.0, 0.0, 0.2223], ["Si", 0.1667, 0.3333, 0.2223], ["Si", 0.3333, 0.6667, 0.2223], ["Si", 0.3333, 0.1667, 0.2223], ["Si", 0.5, 0.5, 0.2223], ["Si", 0.6667, 0.8333, 0.2223], ["Si", 0.5, 1.0, 0.2223], ["Si", 0.6667, 0.3333, 0.2223], ["Si", 0.8333, 0.6667, 0.2223], ["Si", 0.8333, 0.1667, 0.2223], ["C", 0.1667, 0.6667, 0.2362], ["C", 0.3333, 0.0, 0.2362], ["C", 0.1667, 0.1667, 0.2362], ["C", 0.3333, 0.5, 0.2362], ["C", 0.5, 0.8333, 0.2362], ["C", 0.5, 0.3333, 0.2362], ["C", 0.6667, 0.6667, 0.2362], ["C", 0.8333, 0.0, 0.2362], ["C", 0.6667, 0.1667, 0.2362], ["C", 0.8333, 0.5, 0.2362], ["C", 0.0, 0.8333, 0.2362], ["C", 0.0, 0.3333, 0.2362], ["H", 0.1667, 0.6667, 0.2599], ["H", 0.3333, 0.0, 0.2599], ["H", 0.1667, 0.1667, 0.2599], ["H", 0.3333, 0.5, 0.2599], ["H", 0.5, 0.8333, 0.2599], ["H", 0.5, 0.3333, 0.2599], ["H", 0.6667, 0.6667, 0.2599], ["H", 0.8333, 0.0, 0.2599], ["H", 0.6667, 0.1667, 0.2599], ["H", 0.8333, 0.5, 0.2599], ["H", 0.0, 0.8333, 0.2599], ["H", 0.0, 0.3333, 0.2599], ["O", 0.0936, 0.5908, 0.752], ["O", 0.9276, 0.6606, 0.9168], ["B", 0.9511, 0.5388, 0.7462], ["B", 0.5939, 0.4333, 0.6608], ["O", 0.6225, 0.1904, 0.7482], ["B", 0.9533, 0.3601, 0.885], ["O", 0.1529, 0.3238, 0.9634], ["Hf", 0.4557, 0.5712, 0.8346], ["O", 0.3658, 0.652, 0.7569], ["O", 0.6403, 0.2028, 0.9203], ["O", 0.3566, 0.9209, 0.7766], ["Hf", 0.1524, 0.6722, 0.6677], ["O", 0.9387, 0.9268, 0.7148], ["O", 0.0043, 0.4924, 0.6411], ["O", 0.5643, 0.9369, 0.6859], ["O", 0.9808, 0.4949, 0.9635], ["O", 0.3731, 0.2497, 0.7266], ["O", 0.8514, 0.6817, 0.6406], ["O", 0.1233, 0.2353, 0.8043], ["Hf", 0.7577, 0.8622, 0.8848], ["O", 0.3585, 0.6654, 0.8181], ["O", 0.7212, 0.7161, 0.9191], ["O", 0.3896, 0.5214, 0.9038], ["O", 0.3187, 0.7562, 0.7013], ["O", 0.8692, 0.4233, 0.882], ["B", 0.8471, 0.6231, 0.668], ["O", 0.32, 0.3879, 0.859], ["B", 0.7612, 0.6146, 0.7463], ["B", 0.9752, 0.7234, 0.8905], ["Hf", 0.0278, 0.3245, 0.7791], ["O", 0.5013, 0.2752, 0.7842], ["O", 0.8958, 0.6281, 0.7444], ["O", 0.3893, 0.4552, 0.7028], ["B", 0.5565, 0.4268, 0.782], ["O", 0.1691, 0.827, 0.6402], ["O", 0.2156, 0.0925, 0.7781], ["O", 0.7125, 0.5272, 0.6789], ["Hf", 0.5665, 0.1581, 0.6737], ["Hf", 0.0763, 0.8471, 0.8402], ["O", 0.5006, 0.9981, 0.9651], ["O", 0.9713, 0.1463, 0.6935], ["O", 0.0754, 0.4955, 0.8057], ["Hf", 0.0755, 0.1896, 0.8558], ["O", 0.2602, 0.8654, 0.8239], ["B", 0.1554, 0.0739, 0.6549], ["B", 0.1656, 0.1303, 0.8016], ["O", 0.6949, 0.4831, 0.9231], ["O", 0.3096, 0.6653, 0.6421], ["B", 0.3691, 0.4021, 0.8887], ["Hf", 0.8364, 0.4071, 0.9314], ["B", 0.7413, 0.2766, 0.7304], ["Hf", 0.9482, 0.5065, 0.8387], ["Hf", 0.2698, 0.5278, 0.7219], ["O", 0.1419, 0.3519, 0.7443], ["Hf", 0.9893, 0.3043, 0.6679], ["Hf", 0.5039, 0.6631, 0.9351], ["B", 0.6394, 0.8682, 0.6734], ["O", 0.2887, 0.1379, 0.6408], ["Hf", 0.3844, 0.1181, 0.7526], ["O", 0.0053, 0.0178, 0.9626], ["B", 0.7856, 0.6374, 0.9311], ["O", 0.4961, 0.0302, 0.6399], ["O", 0.4201, 0.018, 0.7071], ["O", 0.3546, 0.1775, 0.9637], ["O", 0.8257, 0.0333, 0.9144], ["O", 0.9536, 0.6786, 0.8181], ["O", 0.7024, 0.8241, 0.6934], ["O", 0.7464, 0.2574, 0.7009], ["O", 0.4087, 0.3094, 0.9002], ["O", 0.6521, 0.8462, 0.9638], ["O", 0.7347, 0.7167, 0.7351], ["B", 0.0155, 0.0488, 0.6974], ["O", 0.0155, 0.3488, 0.8592], ["O", 0.7629, 0.3753, 0.8215], ["O", 0.9451, 0.8253, 0.8781], ["O", 0.6418, 0.3332, 0.6424], ["O", 0.8148, 0.1836, 0.6418], ["O", 0.8843, 0.0225, 0.8558], ["O", 0.62, 0.7165, 0.856], ["O", 0.1156, 0.1776, 0.897], ["O", 0.6532, 0.4923, 0.7596], ["O", 0.8276, 0.177, 0.7878], ["O", 0.8211, 0.6619, 0.9624], ["O", 0.5027, 0.4939, 0.9621], ["O", 0.9697, 0.3282, 0.9132], ["B", 0.795, 0.8252, 0.7144], ["Hf", 0.2541, 0.6896, 0.7845], ["O", 0.6504, 0.8521, 0.644], ["O", 0.5189, 0.4946, 0.802], ["O", 0.0245, 0.0108, 0.6401], ["O", 0.8647, 0.3843, 0.7461], ["O", 0.5081, 0.0561, 0.8173], ["Hf", 0.6492, 0.0215, 0.9351], ["B", 0.3786, 0.9545, 0.8072], ["B", 0.4298, 0.895, 0.6995], ["O", 0.9691, 0.6595, 0.6833], ["O", 0.6786, 0.3394, 0.9668], ["O", 0.5246, 0.4876, 0.6424], ["O", 0.1459, 0.0725, 0.6851], ["O", 0.4921, 0.3144, 0.6817], ["B", 0.4146, 0.3436, 0.7033], ["O", 0.8295, 0.1668, 0.9631], ["O", 0.1094, 0.4842, 0.6925], ["O", 0.5622, 0.8426, 0.9084], ["Hf", 0.0183, 0.1717, 0.9346], ["Hf", 0.6673, 0.2139, 0.7947], ["Hf", 0.512, 0.2953, 0.9347], ["O", 0.1396, 0.3173, 0.6412], ["O", 0.1454, 0.0619, 0.8295], ["O", 0.0624, 0.6957, 0.8714], ["O", 0.3561, 0.6642, 0.9629]]}, "structure_after_r2scan": {"lattice_angstrom": [[9.228, 5.328, 0.0], [-9.228, 5.328, 0.0], [0.0, 0.0, 45.301]], "sites_fractional": [["Si", 0.9989, 0.499, 0.6048], ["Si", 0.1654, 0.8316, 0.6044], ["Si", 0.0013, 0.0008, 0.6041], ["Si", 0.1601, 0.3301, 0.6054], ["Si", 0.3284, 0.6652, 0.6063], ["Si", 0.323, 0.1612, 0.6042], ["Si", 0.5022, 0.4962, 0.607], ["Si", 0.662, 0.8348, 0.6069], ["Si", 0.4941, 0.0017, 0.6043], ["Si", 0.6616, 0.3328, 0.6041], ["Si", 0.8355, 0.67, 0.605], ["Si", 0.8253, 0.1686, 0.606], ["C", 0.1636, 0.6644, 0.5905], ["C", 0.329, 0.9991, 0.5903], ["C", 0.1629, 0.1679, 0.5899], ["C", 0.3332, 0.4982, 0.5936], ["C", 0.4966, 0.8336, 0.5923], ["C", 0.4941, 0.329, 0.5913], ["C", 0.6651, 0.6683, 0.5928], ["C", 0.8305, 0.0011, 0.5934], ["C", 0.6626, 0.1671, 0.5908], ["C", 0.8307, 0.4996, 0.5918], ["C", 0.9994, 0.8342, 0.5905], ["C", 0.9947, 0.3313, 0.5911], ["Si", 0.1661, 0.6661, 0.5494], ["Si", 0.3325, 0.9997, 0.5491], ["Si", 0.1662, 0.1671, 0.549], ["Si", 0.3336, 0.4995, 0.5505], ["Si", 0.4991, 0.833, 0.55], ["Si", 0.4984, 0.3322, 0.5495], ["Si", 0.6661, 0.6672, 0.5502], ["Si", 0.8328, 0.0003, 0.5502], ["Si", 0.6662, 0.167, 0.5492], ["Si", 0.8332, 0.5, 0.5496], ["Si", 0.0001, 0.8334, 0.5492], ["Si", 0.9989, 0.3327, 0.5495], ["C", 0.1667, 0.5, 0.5356], ["C", 0.3333, 0.8333, 0.5356], ["C", 0.1667, 1.0, 0.5356], ["C", 0.3333, 0.3333, 0.5356], ["C", 0.5, 0.6667, 0.5356], ["C", 0.5, 0.1667, 0.5356], ["C", 0.6667, 0.5, 0.5356], ["C", 0.8333, 0.8333, 0.5356], ["C", 0.6667, 1.0, 0.5356], ["C", 0.8333, 0.3333, 0.5356], ["C", 0.0, 0.6667, 0.5356], ["C", 0.0, 0.1667, 0.5356], ["Si", 0.1667, 0.5, 0.4938], ["Si", 0.3333, 0.8333, 0.4938], ["Si", 0.1667, 1.0, 0.4938], ["Si", 0.3333, 0.3333, 0.4938], ["Si", 0.5, 0.6667, 0.4938], ["Si", 0.5, 0.1667, 0.4938], ["Si", 0.6667, 0.5, 0.4938], ["Si", 0.8333, 0.8333, 0.4938], ["Si", 0.6667, 1.0, 0.4938], ["Si", 0.8333, 0.3333, 0.4938], ["Si", 0.0, 0.6667, 0.4938], ["Si", 0.0, 0.1667, 0.4938], ["C", 0.1667, 0.6667, 0.4798], ["C", 0.3333, 0.0, 0.4798], ["C", 0.1667, 0.1667, 0.4798], ["C", 0.3333, 0.5, 0.4798], ["C", 0.5, 0.8333, 0.4798], ["C", 0.5, 0.3333, 0.4798], ["C", 0.6667, 0.6667, 0.4798], ["C", 0.8333, 0.0, 0.4798], ["C", 0.6667, 0.1667, 0.4798], ["C", 0.8333, 0.5, 0.4798], ["C", 0.0, 0.8333, 0.4798], ["C", 0.0, 0.3333, 0.4798], ["Si", 0.1667, 0.6667, 0.4382], ["Si", 0.3333, 0.0, 0.4382], ["Si", 0.1667, 0.1667, 0.4382], ["Si", 0.3333, 0.5, 0.4382], ["Si", 0.5, 0.8333, 0.4382], ["Si", 0.5, 0.3333, 0.4382], ["Si", 0.6667, 0.6667, 0.4382], ["Si", 0.8333, 0.0, 0.4382], ["Si", 0.6667, 0.1667, 0.4382], ["Si", 0.8333, 0.5, 0.4382], ["Si", 0.0, 0.8333, 0.4382], ["Si", 0.0, 0.3333, 0.4382], ["C", 1.0, 0.5, 0.4244], ["C", 0.1667, 0.8333, 0.4244], ["C", 0.0, 0.0, 0.4244], ["C", 0.1667, 0.3333, 0.4244], ["C", 0.3333, 0.6667, 0.4244], ["C", 0.3333, 0.1667, 0.4244], ["C", 0.5, 0.5, 0.4244], ["C", 0.6667, 0.8333, 0.4244], ["C", 0.5, 1.0, 0.4244], ["C", 0.6667, 0.3333, 0.4244], ["C", 0.8333, 0.6667, 0.4244], ["C", 0.8333, 0.1667, 0.4244], ["Si", 1.0, 0.5, 0.3826], ["Si", 0.1667, 0.8333, 0.3826], ["Si", 0.0, 0.0, 0.3826], ["Si", 0.1667, 0.3333, 0.3826], ["Si", 0.3333, 0.6667, 0.3826], ["Si", 0.3333, 0.1667, 0.3826], ["Si", 0.5, 0.5, 0.3826], ["Si", 0.6667, 0.8333, 0.3826], ["Si", 0.5, 1.0, 0.3826], ["Si", 0.6667, 0.3333, 0.3826], ["Si", 0.8333, 0.6667, 0.3826], ["Si", 0.8333, 0.1667, 0.3826], ["C", 0.1667, 0.6667, 0.3687], ["C", 0.3333, 0.0, 0.3687], ["C", 0.1667, 0.1667, 0.3687], ["C", 0.3333, 0.5, 0.3687], ["C", 0.5, 0.8333, 0.3687], ["C", 0.5, 0.3333, 0.3687], ["C", 0.6667, 0.6667, 0.3687], ["C", 0.8333, 0.0, 0.3687], ["C", 0.6667, 0.1667, 0.3687], ["C", 0.8333, 0.5, 0.3687], ["C", 0.0, 0.8333, 0.3687], ["C", 0.0, 0.3333, 0.3687], ["H", 0.1667, 0.6667, 0.3451], ["H", 0.3333, 0.0, 0.3451], ["H", 0.1667, 0.1667, 0.3451], ["H", 0.3333, 0.5, 0.3451], ["H", 0.5, 0.8333, 0.3451], ["H", 0.5, 0.3333, 0.3451], ["H", 0.6667, 0.6667, 0.3451], ["H", 0.8333, 0.0, 0.3451], ["H", 0.6667, 0.1667, 0.3451], ["H", 0.8333, 0.5, 0.3451], ["H", 0.0, 0.8333, 0.3451], ["H", 0.0, 0.3333, 0.3451], ["Si", 0.9985, 0.4972, 0.9992], ["Si", 0.1686, 0.8328, 0.0063], ["Si", 0.0046, 0.004, 0.9986], ["Si", 0.1688, 0.3334, 0.9991], ["Si", 0.3428, 0.666, 0.9979], ["Si", 0.3385, 0.17, 0.999], ["Si", 0.5033, 0.4978, 0.9987], ["Si", 0.6688, 0.8362, 0.9996], ["Si", 0.5035, 0.9984, 0.9999], ["Si", 0.6726, 0.3336, 0.0022], ["Si", 0.8313, 0.6625, 0.998], ["Si", 0.8362, 0.1674, 0.9997], ["C", 0.1709, 0.6653, 0.0116], ["C", 0.3357, 0.0006, 0.0132], ["C", 0.171, 0.1674, 0.0134], ["C", 0.3363, 0.4987, 0.013], ["C", 0.5015, 0.8327, 0.0142], ["C", 0.5039, 0.3337, 0.014], ["C", 0.6685, 0.6676, 0.0127], ["C", 0.837, 0.0008, 0.0133], ["C", 0.669, 0.1648, 0.0144], ["C", 0.8372, 0.5027, 0.0145], ["C", 0.9999, 0.8324, 0.0122], ["C", 0.0021, 0.3339, 0.0136], ["Si", 0.1676, 0.6658, 0.0555], ["Si", 0.3341, 0.0007, 0.056], ["Si", 0.1675, 0.1673, 0.055], ["Si", 0.3343, 0.4998, 0.0548], ["Si", 0.5005, 0.8328, 0.0553], ["Si", 0.5002, 0.3339, 0.0554], ["Si", 0.6665, 0.6663, 0.0548], ["Si", 0.8339, 0.0005, 0.0551], ["Si", 0.6675, 0.1658, 0.0557], ["Si", 0.8336, 0.5004, 0.0556], ["Si", 0.9991, 0.8331, 0.0556], ["Si", 0.9997, 0.3329, 0.0552], ["C", 0.1667, 0.5, 0.0694], ["C", 0.3333, 0.8333, 0.0694], ["C", 0.1667, 1.0, 0.0694], ["C", 0.3333, 0.3333, 0.0694], ["C", 0.5, 0.6667, 0.0694], ["C", 0.5, 0.1667, 0.0694], ["C", 0.6667, 0.5, 0.0694], ["C", 0.8333, 0.8333, 0.0694], ["C", 0.6667, 1.0, 0.0694], ["C", 0.8333, 0.3333, 0.0694], ["C", 0.0, 0.6667, 0.0694], ["C", 0.0, 0.1667, 0.0694], ["Si", 0.1667, 0.5, 0.1112], ["Si", 0.3333, 0.8333, 0.1112], ["Si", 0.1667, 1.0, 0.1112], ["Si", 0.3333, 0.3333, 0.1112], ["Si", 0.5, 0.6667, 0.1112], ["Si", 0.5, 0.1667, 0.1112], ["Si", 0.6667, 0.5, 0.1112], ["Si", 0.8333, 0.8333, 0.1112], ["Si", 0.6667, 1.0, 0.1112], ["Si", 0.8333, 0.3333, 0.1112], ["Si", 0.0, 0.6667, 0.1112], ["Si", 0.0, 0.1667, 0.1112], ["C", 0.1667, 0.6667, 0.1251], ["C", 0.3333, 0.0, 0.1251], ["C", 0.1667, 0.1667, 0.1251], ["C", 0.3333, 0.5, 0.1251], ["C", 0.5, 0.8333, 0.1251], ["C", 0.5, 0.3333, 0.1251], ["C", 0.6667, 0.6667, 0.1251], ["C", 0.8333, 0.0, 0.1251], ["C", 0.6667, 0.1667, 0.1251], ["C", 0.8333, 0.5, 0.1251], ["C", 0.0, 0.8333, 0.1251], ["C", 0.0, 0.3333, 0.1251], ["Si", 0.1667, 0.6667, 0.1668], ["Si", 0.3333, 0.0, 0.1668], ["Si", 0.1667, 0.1667, 0.1668], ["Si", 0.3333, 0.5, 0.1668], ["Si", 0.5, 0.8333, 0.1668], ["Si", 0.5, 0.3333, 0.1668], ["Si", 0.6667, 0.6667, 0.1668], ["Si", 0.8333, 0.0, 0.1668], ["Si", 0.6667, 0.1667, 0.1668], ["Si", 0.8333, 0.5, 0.1668], ["Si", 0.0, 0.8333, 0.1668], ["Si", 0.0, 0.3333, 0.1668], ["C", 1.0, 0.5, 0.1805], ["C", 0.1667, 0.8333, 0.1805], ["C", 0.0, 0.0, 0.1805], ["C", 0.1667, 0.3333, 0.1805], ["C", 0.3333, 0.6667, 0.1805], ["C", 0.3333, 0.1667, 0.1805], ["C", 0.5, 0.5, 0.1805], ["C", 0.6667, 0.8333, 0.1805], ["C", 0.5, 1.0, 0.1805], ["C", 0.6667, 0.3333, 0.1805], ["C", 0.8333, 0.6667, 0.1805], ["C", 0.8333, 0.1667, 0.1805], ["Si", 1.0, 0.5, 0.2223], ["Si", 0.1667, 0.8333, 0.2223], ["Si", 0.0, 0.0, 0.2223], ["Si", 0.1667, 0.3333, 0.2223], ["Si", 0.3333, 0.6667, 0.2223], ["Si", 0.3333, 0.1667, 0.2223], ["Si", 0.5, 0.5, 0.2223], ["Si", 0.6667, 0.8333, 0.2223], ["Si", 0.5, 1.0, 0.2223], ["Si", 0.6667, 0.3333, 0.2223], ["Si", 0.8333, 0.6667, 0.2223], ["Si", 0.8333, 0.1667, 0.2223], ["C", 0.1667, 0.6667, 0.2362], ["C", 0.3333, 0.0, 0.2362], ["C", 0.1667, 0.1667, 0.2362], ["C", 0.3333, 0.5, 0.2362], ["C", 0.5, 0.8333, 0.2362], ["C", 0.5, 0.3333, 0.2362], ["C", 0.6667, 0.6667, 0.2362], ["C", 0.8333, 0.0, 0.2362], ["C", 0.6667, 0.1667, 0.2362], ["C", 0.8333, 0.5, 0.2362], ["C", 0.0, 0.8333, 0.2362], ["C", 0.0, 0.3333, 0.2362], ["H", 0.1667, 0.6667, 0.2599], ["H", 0.3333, 0.0, 0.2599], ["H", 0.1667, 0.1667, 0.2599], ["H", 0.3333, 0.5, 0.2599], ["H", 0.5, 0.8333, 0.2599], ["H", 0.5, 0.3333, 0.2599], ["H", 0.6667, 0.6667, 0.2599], ["H", 0.8333, 0.0, 0.2599], ["H", 0.6667, 0.1667, 0.2599], ["H", 0.8333, 0.5, 0.2599], ["H", 0.0, 0.8333, 0.2599], ["H", 0.0, 0.3333, 0.2599], ["O", 0.1211, 0.6083, 0.7526], ["O", 0.9392, 0.6516, 0.9171], ["B", 0.9782, 0.5509, 0.7467], ["B", 0.6001, 0.429, 0.6602], ["O", 0.6573, 0.1968, 0.7469], ["B", 0.9687, 0.3553, 0.8845], ["O", 0.159, 0.3242, 0.9635], ["Hf", 0.4826, 0.5683, 0.8349], ["O", 0.3929, 0.657, 0.7543], ["O", 0.6526, 0.199, 0.9197], ["O", 0.3957, 0.9249, 0.7783], ["Hf", 0.1618, 0.6768, 0.6676], ["O", 0.9449, 0.9298, 0.7143], ["O", 0.0088, 0.4943, 0.6414], ["O", 0.585, 0.9406, 0.6851], ["O", 0.9879, 0.4926, 0.9635], ["O", 0.3966, 0.2489, 0.7277], ["O", 0.8562, 0.6811, 0.6403], ["O", 0.1581, 0.2301, 0.805], ["Hf", 0.779, 0.8599, 0.8852], ["O", 0.3933, 0.6647, 0.8161], ["O", 0.7361, 0.7127, 0.919], ["O", 0.4087, 0.5181, 0.9032], ["O", 0.3377, 0.7632, 0.7002], ["O", 0.8861, 0.4189, 0.8801], ["B", 0.8533, 0.6226, 0.6676], ["O", 0.3407, 0.3848, 0.8586], ["B", 0.7823, 0.6173, 0.7462], ["B", 0.9944, 0.7181, 0.8912], ["Hf", 0.0664, 0.3204, 0.7805], ["O", 0.5344, 0.2732, 0.7839], ["O", 0.9196, 0.6381, 0.7448], ["O", 0.4022, 0.4461, 0.7022], ["B", 0.5855, 0.4236, 0.7826], ["O", 0.1736, 0.8274, 0.64], ["O", 0.2492, 0.0859, 0.7799], ["O", 0.7195, 0.5236, 0.6783], ["Hf", 0.5977, 0.1622, 0.6712], ["Hf", 0.1216, 0.8483, 0.8424], ["O", 0.5081, 0.9989, 0.9643], ["O", 0.9746, 0.1493, 0.6937], ["O", 0.1123, 0.4934, 0.8054], ["Hf", 0.1002, 0.1855, 0.857], ["O", 0.3106, 0.8796, 0.8272], ["B", 0.159, 0.078, 0.6545], ["B", 0.1995, 0.1243, 0.8033], ["O", 0.7042, 0.4775, 0.9229], ["O", 0.3134, 0.6654, 0.6418], ["B", 0.3888, 0.3987, 0.8884], ["Hf", 0.8473, 0.4027, 0.9313], ["B", 0.7748, 0.2889, 0.7292], ["Hf", 0.9828, 0.5057, 0.8381], ["Hf", 0.2916, 0.5307, 0.7198], ["O", 0.1669, 0.3601, 0.7438], ["Hf", 0.9893, 0.3093, 0.6688], ["Hf", 0.5134, 0.6599, 0.9354], ["B", 0.652, 0.8649, 0.6725], ["O", 0.2911, 0.142, 0.6403], ["Hf", 0.4166, 0.117, 0.7521], ["O", 0.0104, 0.0141, 0.9629], ["B", 0.7959, 0.6313, 0.9314], ["O", 0.4957, 0.027, 0.64], ["O", 0.448, 0.025, 0.7076], ["O", 0.3602, 0.1765, 0.9634], ["O", 0.8382, 0.0315, 0.9142], ["O", 0.0117, 0.6881, 0.8175], ["O", 0.7103, 0.8143, 0.6922], ["O", 0.7803, 0.271, 0.6995], ["O", 0.4259, 0.3038, 0.8995], ["O", 0.6596, 0.8446, 0.9635], ["O", 0.7477, 0.7119, 0.7341], ["B", 0.0208, 0.0532, 0.6972], ["O", 0.0375, 0.3444, 0.8595], ["O", 0.8035, 0.3868, 0.8182], ["O", 0.9678, 0.8207, 0.8782], ["O", 0.6506, 0.3336, 0.6414], ["O", 0.8068, 0.1845, 0.6428], ["O", 0.9086, 0.0212, 0.8563], ["O", 0.6467, 0.7139, 0.8559], ["O", 0.133, 0.1755, 0.8984], ["O", 0.6787, 0.4945, 0.7601], ["O", 0.8636, 0.1794, 0.7855], ["O", 0.8295, 0.6576, 0.9625], ["O", 0.5112, 0.4952, 0.9623], ["O", 0.9821, 0.3251, 0.913], ["B", 0.8044, 0.8215, 0.7135], ["Hf", 0.2875, 0.6938, 0.7832], ["O", 0.6574, 0.8476, 0.6432], ["O", 0.5461, 0.4873, 0.8033], ["O", 0.0272, 0.0099, 0.6401], ["O", 0.8933, 0.3978, 0.745], ["O", 0.5593, 0.0603, 0.8172], ["Hf", 0.6587, 0.015, 0.935], ["B", 0.4251, 0.9601, 0.8089], ["B", 0.451, 0.9005, 0.699], ["O", 0.9758, 0.6605, 0.683], ["O", 0.6861, 0.3358, 0.9666], ["O", 0.529, 0.4834, 0.6424], ["O", 0.1513, 0.0793, 0.6847], ["O", 0.5042, 0.3068, 0.6812], ["B", 0.4305, 0.336, 0.7033], ["O", 0.8364, 0.1653, 0.9628], ["O", 0.1254, 0.4882, 0.6923], ["O", 0.5762, 0.8381, 0.9079], ["Hf", 0.0289, 0.1695, 0.9353], ["Hf", 0.706, 0.2189, 0.793], ["Hf", 0.5226, 0.2858, 0.9348], ["O", 0.1323, 0.3118, 0.6412], ["O", 0.175, 0.0579, 0.8314], ["O", 0.0886, 0.6922, 0.8735], ["O", 0.3639, 0.6633, 0.9623]]}, "definitions": "The barrier for holes is the channel's valence edge less the insulator's, and that for electrons is the insulator's conduction edge less the channel's. By our own rule, the glass's valence edge passes over one filled level for every 20 anions, which in oxides usually puts it 0.2 to 0.7 eV under the highest, and with nitrogen can put it further. Its conduction edge passes over up to as many empty levels that are spread over fewer than ten atoms.", "run_times": ["r²SCAN and HSE06 on the channel's crystal (8 atoms): 8 s on 16 vCPUs (Intel Xeon).", "melt, quench and vibrations of the glass with PET-MAD, 6 runs (110 atoms): 899 to 1,088 s each on 4 vCPUs (Intel Xeon).", "r²SCAN relaxation of the glass in the DFT code, 6 runs (110 atoms): 247 to 1,365 s each on 16 vCPUs (AMD EPYC, Intel Xeon).", "levels of the glass in the DFT code, once with HSE06 and twice with dielectric-dependent PBE0, 6 runs (110 atoms): 320 to 625 s each on 16 vCPUs (AMD EPYC, Intel Xeon).", "melt and quench of the insulator on the channel with PET-MAD, 10 runs (279 atoms): 681 to 1,818 s each on 16 vCPUs (AMD EPYC, Intel Xeon).", "r²SCAN relaxation of the stack in the DFT code, 10 runs (375 atoms): 219 to 516 s each on 16 vCPUs (AMD EPYC)."]}